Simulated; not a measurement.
{"formula": "MnAs3", "space_group": "Pnma", "property": "relaxed structure and formation energy", "method": {"name": "r²SCAN", "program": "dft", "known_error": "On magnetic metals in our tests, it missed measured formation enthalpies by 0.08 eV per atom and volumes by 2% on average. Its competing phases and elements may have used any of our builds. Put on one zero, their energies agreed within 0.13 meV per atom in nine of ten, but about one magnetic run in fifty ended in another state."}, "notes": ["The hull is built from a list of measured and predicted phases of these elements, in the same method. Most of those were relaxed by a learned potential and then loosely by DFT, which in a few left the potential's cell as it was.", "In our tests the cohesive energies of 22 transition metals missed by 0.4 eV per atom on average, and a compound carries its elements' errors in proportion.", "The states at the Fermi level are averaged over about 0.1 eV.", "A label such as As1 counts that element's sites, in the structure's order.", "The formation energy is relative to antiferromagnetic δ-Mn (lower in r²SCAN than its usual form) and black As (not its usual form).", "r²SCAN can give a metal moments that are too large, or that the real one lacks, and can choose the wrong order."], "caution": "Some of these results are doubtful; see the notes after them.", "values": {"formation_energy_eV_per_atom": -0.157, "energy_above_hull_meV_per_atom": 66, "cohesive_energy_eV_per_atom": 3.12, "band_gap_eV": 0.0, "states_at_fermi_level_per_eV_per_atom": 0.39, "unenhanced_sommerfeld_coefficient_mJ_per_K2_per_mol_of_atoms": 0.93, "density_g_per_cm3": 5.64, "volume_Å3_per_atom": 20.6, "magnetic_order": "ferromagnetic", "kind_of_order_is_decided_in_this_method": false, "net_moment_μB_per_formula_unit": 3.59, "dimensions_of_bonding": 3, "is_polar": false, "nearest_neighbours_Å": {"As–As": 2.44, "Mn–As": 2.54}, "neighbours": {"Mn": "6 As (1 at 2.54, 4 at 2.57 and 1 at 2.58 Å) [MnAs₆ octahedron, angles 82 to 98°]", "As1": "3 As (1 at 2.44 and 2 at 2.53 Å) and 1 Mn at 2.58 Å", "As2": "1 As at 2.45 Å and 3 Mn (1 at 2.54 and 2 at 2.57 Å)", "As3": "2 As at 2.44 and 2.45 Å and 2 Mn at 2.57 Å"}, "shortest_distances_of_other_pairs_Å": {"Mn–Mn": 3.88}, "lowest_mixture_of_other_formulas": [{"formula": "MnAs", "space_group": "P6_3/mmc", "share_of_atoms": 0.5, "formation_energy_eV_per_atom": -0.446, "structure_is_from": "the Materials Project"}, {"formula": "As", "share_of_atoms": 0.5}], "energy_above_that_mixture_meV_per_atom": 66}, "structure": {"cell": {"a": 16.505, "b": 3.879, "c": 5.148}, "sites": [["Mn", "4c", 0.1587, 0.25, 0.1639], ["As", "4c", 0.013, 0.25, 0.3484], ["As", "4c", 0.2988, 0.25, 0.9623], ["As", "4c", 0.3804, 0.25, 0.361]], "relaxed_in": "r²SCAN", "before_relaxation": {"source": "a guess, made by putting other elements into a known structure and scaling its cell", "space_group": "Pnma", "cell": {"a": 15.785, "b": 3.235, "c": 5.265}, "sites": [["Mn", "4c", 0.15, 0.25, 0.1493], ["As", "4c", 0.0126, 0.25, 0.3539], ["As", "4c", 0.2934, 0.25, 0.9778], ["As", "4c", 0.382, 0.25, 0.3213]]}}, "notes_on_the_results": {"notes": ["DFT reaches this structure both by itself and after a learned potential has taken the relaxation's first steps. No distortion of lower symmetry was looked for, except any that an order of spins or orbitals brings, so the crystal may be unstable against one.", "Through its 6 As, Mn shares edges with 2 Mn, and corners with 4 Mn (Mn–As–Mn 120°).", "Another structure of this formula, one built by analogy with a form of CoAs₃, in space group Im-3, lies 5 meV per atom below the crystal, which counts as a tie, and its volume is about 2% larger.", "The magnetic order is undecided, since the lowest states are too close to rank with confidence."]}, "run_times": {"relaxation_and_ground_state": ["The learned potential PET-OMat, first guess at the structure, which DFT may not use (16 atoms): 9 s on 4 vCPUs (AMD EPYC).", "r²SCAN single point, 2 runs (16 atoms, 30 k-points, spin-polarised): 23 to 34 s each on 4 vCPUs (Intel Xeon).", "r²SCAN single point, 24 runs (spin-polarised): from 9 s (16 atoms, 144 k-points, light settings) to 2.5 min (64 atoms, 60 k-points, light settings) on 16 vCPUs, summing to 14 min.", "r²SCAN relaxation, 9 runs (spin-polarised): from 32 s (16 atoms, 48 k-points, 2 steps) to 1.8 min (64 atoms, 30 k-points, 7 steps) on 16 vCPUs, summing to 8.7 min.", "r²SCAN single point with band energies (16 atoms, 288 k-points, bands at 156 k-points, spin-polarised): 1.7 min on 16 vCPUs (Intel Xeon).", "Together these used 6.5 vCPU-hours."]}}